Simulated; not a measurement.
{"formula": "TiV2Ni9", "space_group": "P4/mmm", "property": "altermagnetism and spin splitting", "method": {"name": "r²SCAN", "program": "dft", "known_error": "Its classing of a given order agreed with a second analysis for all 137 antiferromagnets in our tests, so it is as sure as the calculated order and structure."}, "notes": ["The remaining notes are on the crystal's structure and ground state.", "r²SCAN can give a metal moments that are too large, or that the real one lacks, and can choose the wrong order."], "structure": {"cell": {"a": 3.545, "c": 10.639}, "sites": [["Ti", "1a", 0, 0, 0], ["V", "2g", 0, 0, 0.3353], ["Ni", "1c", 0.5, 0.5, 0], ["Ni", "2e", 0, 0.5, 0.5], ["Ni", "2h", 0.5, 0.5, 0.3341], ["Ni", "4i", 0, 0.5, 0.1691]], "relaxed_in": "r²SCAN", "starting_structure": "a calculated one from the Alexandria database"}, "values": {"is_altermagnet": false, "largest_spin_moment_within_a_sphere_μB": 1.13}, "ground_state": {"method": "r²SCAN", "program": "dft", "energy_above_hull_meV_per_atom": 55, "magnetic_order": "antiferromagnetic"}, "notes_on_the_results": {"notes": ["In the calculated order, spins are opposed in all of the V–V pairs at 3.50 Å and in all at 3.54 Å. The real crystal's pattern can be another.", "It isn't an altermagnet, since a translation takes one spin's atoms to the other's, which makes the two spins' bands the same at every k-point. None of the orders that were searched is one."]}}